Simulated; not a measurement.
{"formula": "MgVRhIr", "space_group": "P4mm", "property": "magnetic ordering temperature, exchange couplings and magnons", "method": {"name": "r²SCAN linear response, with a classical Monte Carlo", "program": "The DFT code and UppASD 6.0.2"}, "notes": ["The spins are turned slightly, with all the electrons free to relax, and the energy is mapped on E = −Σ J e·e over pairs of unit vectors, so a positive J favours parallel spins.", "The Curie–Weiss temperature is much rougher than an ordering temperature, and can have the wrong sign where couplings compete.", "A coupling's neighbours are the number of such pairs that an atom of its first site has, on average.", "The values leave out spin–orbit coupling.", "The remaining notes are on the crystal's structure and ground state.", "r²SCAN can give a metal moments that are too large, or that the real one lacks, and can choose the wrong order."], "caution": "Some of these results are doubtful; see the notes after them.", "values": {"curie_temperature_K": 162, "mean_field_temperature_K": 350, "curie_weiss_temperature_K": 350, "model_keeps_the_order": true, "magnon_bandwidth_meV": 374, "mean_spins_with_what_they_induce_μB": {"V": 0.9}, "chief_couplings": [{"pair": "V–V", "distance_Å": 2.92, "neighbours": 4, "J_meV": 21.7}, {"pair": "V–V", "distance_Å": 4.12, "neighbours": 4, "J_meV": 3.0}, {"pair": "V–V", "distance_Å": 5.83, "neighbours": 4, "J_meV": 3.0}, {"pair": "V–V", "distance_Å": 6.52, "neighbours": 8, "J_meV": -1.8}, {"pair": "V–V", "distance_Å": 6.74, "neighbours": 2, "J_meV": -2.4}, {"pair": "V–V", "distance_Å": 7.34, "neighbours": 8, "J_meV": 1.0}, {"pair": "V–V", "distance_Å": 8.25, "neighbours": 4, "J_meV": -1.4}]}, "structure": {"cell": {"a": 2.915, "c": 6.735}, "sites": [["Mg", "1a", 0, 0, 0], ["V", "1a", 0, 0, 0.4986], ["Rh", "1b", 0.5, 0.5, 0.2663], ["Ir", "1b", 0.5, 0.5, 0.7283]], "relaxed_in": "r²SCAN", "starting_structure": "a calculated one from the Alexandria database"}, "ground_state": {"method": "r²SCAN", "program": "dft", "energy_above_hull_meV_per_atom": 35, "magnetic_order": "ferromagnetic", "kind_of_order_is_decided_in_this_method": false}, "notes_on_the_results": {"notes": ["In this calculation it is a metal.", "All of one atom's couplings add up to: V +90.4 meV. The model fades them out between 12 and 24 Å, and each sum is of the faded ones, though the chief couplings are given whole.", "In the model this order is stable against every small turn, so no spiral, canting or other order lies lower.", "Moments this small change their size as they turn, which the model leaves out, so the temperatures may be wrong by a factor of two or more. Couplings that oppose this order cancel 30% of those that favour it. The Monte Carlo's figure is sensitive to errors in that share.", "The magnons are from linear spin-wave theory without anisotropy, and the stiffness D of ħω = Dq² is 135 meV Å², the geometric mean of three principal values that run from 98 to 250. That is an exchange stiffness A of 0.85 pJ/m. But the long waves depend too much on distant couplings for that to be given as a value. The higher magnons would be broadened by the electrons' spin flips. The model holds these small moments at a fixed size, so its magnons may be far off.", "The response is on a k-mesh of 1,600 points, with a smearing of 0.1 eV.", "A metal's distant couplings converge slowly. In our test on 142 metals of up to 16 atoms, by the force theorem, a k-mesh 1.5 times as fine, with the couplings faded out by 36 Å, changed the mean-field temperature by a median 1%. It changed those stiffnesses and magnon speeds that we would give as values by a median 3%, and one in ten by over 14%, and it reversed the order's stability against small turns in 9 of the metals.", "The remaining notes are on the crystal's structure and ground state.", "The magnetic order is undecided, since the lowest states are too close to rank with confidence."]}, "run_times": {"this_property": ["r²SCAN single point (4 atoms, 256 k-points, spin-polarised, light settings): 10 s on 4 vCPUs (AMD EPYC).", "r²SCAN single point with exchange couplings (4 atoms, 1,600 k-points, spin-polarised): 7.3 min on 4 vCPUs (Intel Xeon).", "UppASD, classical Heisenberg Monte Carlo temperature scan with the model's ground state and spin waves (1 spin and 505 couplings per cell, supercells of some thousands of spins): 8.0 min on 2 vCPUs (Intel Xeon).", "Together these used 46 vCPU-minutes."]}}